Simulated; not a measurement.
{"material": "Cr(110) on Ta-ended TaN(10−11) (tungsten carbide structure)", "family": "metal films on conducting carbides and nitrides", "design": {"metal": "Cr(110)", "substrate": "theta-TaN(10-11):Ta"}, "interface": "Cr(110) on Ta-ended TaN(10−11) (tungsten carbide structure)", "metal_structure": "bcc", "model": "A clean film on a clean face, at 0 K. It is strained to a common cell with at least six of its atoms to a layer, and never to a smaller one or a multiple of that, even where the two lattices match, so it usually meets the face at many different sites. The work of adhesion is the work to part them, or twice the metal's surface energy if that is less. The contact angle follows from it by the Young–Dupré equation.", "method": "r²SCAN+rVV10 with PAW at 450 eV, in our DFT code. The learned potential PET-MAD searched for the face's reconstruction and the film's placing, and DFT relaxed the lowest that it found, with the ceramic's lower half held and the film's outer layers rigid. There is no dipole correction. Each material's crystal and surface energy, and an insulator's band edges, were calculated once beforehand, and aren't among this design's timed runs.", "check_against_measurements": {"summary": "The work of adhesion was compared with published wetting, mostly read at second hand (Samsonov 1980, Xiao 1996, Nicholas 1998, Frage 2002, and others). Nearly all is of liquid drops, whose works were divided by 0.78, the median ratio of the liquids' measured tensions to the calculated surface energies. Only six pairs on these crystals were scored, too few for a verdict. Changes between Ag, Cu, Co and Ni on TiN were 0.89 J/m² off, against 1.68 for predicting none. The one change of substrate was 2.7 J/m² off, against a single doubtful angle for Co on ZrN, so the least change is supported only for a change of metal. On TiN and TiC, Ag, Cu, Co and Sn came out 0.5 to 1.2 J/m² too high. Pairs that reacted in the laboratory or were disputed were left out, though some are allowed here, such as Co on TiC. The angle was not scored, and the height is unchecked. Those six are all on the rock salt structure. Two that were found later, Cu on Mo₂C and Ag on Ti₂SnC, were missed by 0.1 and 0.2 J/m². The second was calculated to wet fully, so its value is just twice silver's surface energy. The other structures are unchecked, as are films of Sb, Bi and compounds.", "properties": {"work of adhesion": {"bar": "missed, with an error in a change of 1.30 J/m² where at most 0.45 was allowed, on 4 independent changes where 8 were needed", "least_change_taken_as_resolved": "1.5 J/m²"}}}, "known_limit": "The work to part is the strained film's, while the metal's surface energy is the unstrained one. The contact angle, the cap on the work of adhesion and any interface energy therefore mix the two, and may be biased where the strain changes the film's area by over 5%, as it does in this cell. The size of that bias wasn't calculated.", "warnings": ["This face's ending names its highest atoms, or an ionic crystal's highest cation, which needn't make up its whole outer plane.", "This method makes chromium far too magnetic, with 2.4 to 2.8 μB inside test films and a lattice constant of 2.945 Å in our DFT code, and 2.7 μB and 2.950 Å for the crystal in VASP, against a measured 0.62 μB and 2.884 Å (as quoted by Harris-Lee et al. 2021, arXiv:2103.02532). Held nonmagnetic, in cells of other strains, its surface energy was a quarter higher, and its work to part about 0.1 J/m² higher on three oxides and 1.0 higher on one nitride. So its values needn't be real chromium's.", "The pair was screened for reactions by a potential with no spin, which can miss this metal's."], "work_of_adhesion_J_per_m2": 4.41, "work_to_part_J_per_m2": 4.41, "work_to_part_before_sides_relax_J_per_m2": 4.69, "work_to_part_by_PET_MAD_J_per_m2": 4.27, "given_back_as_sides_relax_J_per_m2": {"film": 0.17, "ceramic": 0.11}, "contact_angle_degrees": 66, "metal_surface_energy_J_per_m2": 3.13, "ceramic_surface_energy_mean_of_both_faces_J_per_m2": 3.71, "first_layer_above_highest_ceramic_atom_angstrom": 2.38, "first_layer_to_nearest_ceramic_atom": {"Cr–N": {"least_angstrom": 2.46, "mean_angstrom": 3.16, "film_atoms": 16, "film_atoms_near_the_least": 3, "near_means_within_angstrom": 0.35}, "Cr–Ta": {"least_angstrom": 2.6, "mean_angstrom": 2.8, "film_atoms": 16, "film_atoms_near_the_least": 15, "near_means_within_angstrom": 0.35}}, "in_the_top_angstrom_of_a_cell_of_the_bare_face": "1 Ta and 1 N", "area_angstrom2": 90.0, "film_principal_strains": [-0.0146, -0.0696], "angle_as_laid_between_film_shortest_in_plane_bond_and_face_shortest_repeat_degrees": 29.7, "k_mesh": [3, 3, 1], "crystals": ["TaN is indexed in P-6m2, with a = 2.930 Å, c = 2.880 Å, as DFT relaxed it. It started from the Crystallography Open Database's entry 1538016, which PET-MAD relaxed first."], "structure_relaxed_by_PET_MAD": {"cell_angstrom": [[0.974, -8.212, 0.0], [11.28, -2.737, 0.0], [0.0, 0.0, 27.357]], "elements": ["N", "N", "N", "N", "N", "N", "N", "N", "Ta", "Ta", "Ta", "Ta", "Ta", "Ta", "Ta", "Ta", "N", "N", "N", "N", "N", "N", "N", "N", "Ta", "Ta", "Ta", "Ta", "Ta", "Ta", "Ta", "Ta", "N", "N", "N", "N", "N", "N", "N", "N", "Ta", "Ta", "Ta", "Ta", "Ta", "Ta", "Ta", "Ta", "N", "N", "N", "N", "N", "N", "N", "N", "Ta", "Ta", "Ta", "Ta", "Ta", "Ta", "Ta", "Ta", "N", "N", "N", "N", "N", "N", "N", "N", "Ta", "Ta", "Ta", "Ta", "Ta", "Ta", "Ta", "Ta", "Cr", "Cr", "Cr", "Cr", "Cr", "Cr", "Cr", "Cr", "Cr", "Cr", "Cr", "Cr", "Cr", "Cr", "Cr", "Cr", "Cr", "Cr", "Cr", "Cr", "Cr", "Cr", "Cr", "Cr", "Cr", "Cr", "Cr", "Cr", "Cr", "Cr", "Cr", "Cr", "Cr", "Cr", "Cr", "Cr", "Cr", "Cr", "Cr", "Cr", "Cr", "Cr", "Cr", "Cr", "Cr", "Cr", "Cr", "Cr", "Cr", "Cr", "Cr", "Cr", "Cr", "Cr", "Cr", "Cr", "Cr", "Cr", "Cr", "Cr", "Cr", "Cr", "Cr", "Cr"], "positions_angstrom": [[7.087, -5.844, 5.5], [2.979, -5.844, 5.5], [8.132, -3.107, 5.5], [4.024, -3.107, 5.5], [11.195, -5.844, 5.5], [6.042, -8.582, 5.5], [0.96, -0.37, 5.5], [10.151, -8.582, 5.5], [9.324, -6.698, 5.764], [5.216, -6.698, 5.764], [10.368, -3.96, 5.764], [6.26, -3.96, 5.764], [2.152, -3.96, 5.764], [8.279, -9.435, 5.764], [3.196, -1.223, 5.764], [1.107, -6.698, 5.764], [8.248, -7.854, 7.324], [4.14, -7.854, 7.324], [9.293, -5.117, 7.324], [5.184, -5.117, 7.324], [1.076, -5.117, 7.324], [6.229, -2.38, 7.324], [2.121, -2.38, 7.324], [11.312, -10.591, 7.324], [7.232, -5.898, 7.636], [3.124, -5.898, 7.636], [8.277, -3.16, 7.636], [4.169, -3.16, 7.636], [11.341, -5.898, 7.636], [6.188, -8.635, 7.636], [1.105, -0.423, 7.636], [10.296, -8.635, 7.636], [6.233, -7.083, 9.235], [2.125, -7.083, 9.235], [7.278, -4.346, 9.235], [3.169, -4.346, 9.235], [10.341, -7.083, 9.235], [4.214, -1.608, 9.235], [11.386, -4.346, 9.235], [9.297, -9.82, 9.235], [8.287, -7.866, 9.547], [4.193, -7.866, 9.562], [9.333, -5.133, 9.547], [5.226, -5.131, 9.573], [1.133, -5.131, 9.556], [6.267, -2.398, 9.555], [2.176, -2.4, 9.561], [11.362, -10.608, 9.54], [8.333, -6.321, 11.126], [4.238, -6.31, 11.172], [9.384, -3.59, 11.109], [5.26, -3.58, 11.156], [1.183, -3.591, 11.146], [7.288, -9.053, 11.128], [2.224, -0.841, 11.122], [11.414, -9.061, 11.102], [6.287, -7.096, 11.52], [2.169, -7.106, 11.471], [7.327, -4.353, 11.486], [3.204, -4.367, 11.543], [10.383, -7.106, 11.444], [4.258, -1.618, 11.501], [11.426, -4.364, 11.437], [9.348, -9.842, 11.433], [6.4, -5.524, 13.093], [2.219, -5.618, 13.095], [7.436, -2.81, 12.917], [3.249, -2.791, 13.109], [10.456, -5.557, 12.931], [5.349, -8.318, 13.008], [0.211, -0.095, 12.888], [9.429, -8.31, 12.89], [8.421, -6.35, 13.409], [4.265, -6.345, 13.487], [9.461, -3.586, 13.411], [5.285, -3.603, 13.461], [1.115, -3.558, 13.454], [7.405, -9.095, 13.395], [2.205, -0.841, 13.412], [11.43, -9.069, 13.372], [10.732, -14.144, 15.727], [11.617, -10.415, 15.714], [13.514, -14.858, 15.911], [14.413, -11.011, 15.824], [16.395, -15.566, 15.785], [17.187, -11.769, 15.6], [19.076, -16.255, 15.48], [8.881, -9.761, 15.71], [7.815, -7.548, 15.758], [9.73, -12.019, 15.844], [10.656, -8.114, 15.741], [12.67, -12.584, 15.717], [13.49, -8.812, 15.445], [15.389, -13.502, 15.433], [16.282, -9.545, 15.916], [18.224, -13.926, 15.828], [9.256, -7.84, 17.729], [11.166, -12.277, 17.749], [12.066, -8.545, 17.742], [13.997, -12.946, 17.742], [14.888, -9.188, 17.778], [16.8, -13.633, 17.714], [17.737, -9.889, 17.722], [8.328, -11.632, 17.73], [9.272, -13.857, 17.741], [10.208, -10.047, 17.735], [12.076, -14.477, 17.764], [13.034, -10.696, 17.725], [14.935, -15.202, 17.731], [15.851, -11.505, 17.716], [17.772, -15.869, 17.769], [18.674, -12.103, 17.766], [10.699, -14.167, 19.775], [11.622, -10.403, 19.775], [13.519, -14.851, 19.775], [14.442, -11.088, 19.775], [16.339, -15.536, 19.775], [17.262, -11.772, 19.775], [19.159, -16.22, 19.775], [8.802, -9.719, 19.775], [7.853, -7.495, 19.775], [9.75, -11.943, 19.775], [10.673, -8.179, 19.775], [12.57, -12.627, 19.775], [13.493, -8.864, 19.775], [15.39, -13.312, 19.775], [16.313, -9.548, 19.775], [18.21, -13.996, 19.775], [9.263, -7.837, 21.857], [11.16, -12.285, 21.857], [12.083, -8.522, 21.857], [13.98, -12.97, 21.857], [14.903, -9.206, 21.857], [16.8, -13.654, 21.857], [17.723, -9.89, 21.857], [8.34, -11.601, 21.857], [9.289, -13.825, 21.857], [10.212, -10.061, 21.857], [12.109, -14.509, 21.857], [13.032, -10.746, 21.857], [14.929, -15.194, 21.857], [15.852, -11.43, 21.857], [17.749, -15.878, 21.857], [18.672, -12.114, 21.857]]}, "structure_relaxed_by_DFT": {"cell_angstrom": [[0.974, -8.212, 0.0], [11.28, -2.737, 0.0], [0.0, 0.0, 27.357]], "elements": ["N", "N", "N", "N", "N", "N", "N", "N", "Ta", "Ta", "Ta", "Ta", "Ta", "Ta", "Ta", "Ta", "N", "N", "N", "N", "N", "N", "N", "N", "Ta", "Ta", "Ta", "Ta", "Ta", "Ta", "Ta", "Ta", "N", "N", "N", "N", "N", "N", "N", "N", "Ta", "Ta", "Ta", "Ta", "Ta", "Ta", "Ta", "Ta", "N", "N", "N", "N", "N", "N", "N", "N", "Ta", "Ta", "Ta", "Ta", "Ta", "Ta", "Ta", "Ta", "N", "N", "N", "N", "N", "N", "N", "N", "Ta", "Ta", "Ta", "Ta", "Ta", "Ta", "Ta", "Ta", "Cr", "Cr", "Cr", "Cr", "Cr", "Cr", "Cr", "Cr", "Cr", "Cr", "Cr", "Cr", "Cr", "Cr", "Cr", "Cr", "Cr", "Cr", "Cr", "Cr", "Cr", "Cr", "Cr", "Cr", "Cr", "Cr", "Cr", "Cr", "Cr", "Cr", "Cr", "Cr", "Cr", "Cr", "Cr", "Cr", "Cr", "Cr", "Cr", "Cr", "Cr", "Cr", "Cr", "Cr", "Cr", "Cr", "Cr", "Cr", "Cr", "Cr", "Cr", "Cr", "Cr", "Cr", "Cr", "Cr", "Cr", "Cr", "Cr", "Cr", "Cr", "Cr", "Cr", "Cr"], "positions_angstrom": [[7.087, -5.844, 5.5], [2.979, -5.844, 5.5], [8.132, -3.107, 5.5], [4.024, -3.107, 5.5], [11.195, -5.844, 5.5], [6.042, -8.582, 5.5], [0.96, -0.37, 5.5], [10.151, -8.582, 5.5], [9.324, -6.698, 5.764], [5.216, -6.698, 5.764], [10.368, -3.96, 5.764], [6.26, -3.96, 5.764], [2.152, -3.96, 5.764], [8.279, -9.435, 5.764], [3.196, -1.223, 5.764], [1.107, -6.698, 5.764], [8.248, -7.854, 7.324], [4.14, -7.854, 7.324], [9.293, -5.117, 7.324], [5.184, -5.117, 7.324], [1.076, -5.117, 7.324], [6.229, -2.38, 7.324], [2.121, -2.38, 7.324], [11.312, -10.591, 7.324], [7.232, -5.898, 7.636], [3.124, -5.898, 7.636], [8.277, -3.16, 7.636], [4.169, -3.16, 7.636], [11.341, -5.898, 7.636], [6.188, -8.635, 7.636], [1.105, -0.423, 7.636], [10.296, -8.635, 7.636], [6.233, -7.083, 9.235], [2.125, -7.083, 9.235], [7.278, -4.346, 9.235], [3.169, -4.346, 9.235], [10.341, -7.083, 9.235], [4.214, -1.608, 9.235], [11.386, -4.346, 9.235], [9.297, -9.82, 9.235], [8.286, -7.869, 9.542], [4.188, -7.866, 9.558], [9.332, -5.13, 9.543], [5.224, -5.131, 9.568], [1.129, -5.13, 9.552], [6.267, -2.397, 9.551], [2.168, -2.397, 9.558], [11.356, -10.607, 9.539], [8.342, -6.321, 11.121], [4.236, -6.309, 11.161], [9.379, -3.583, 11.112], [5.27, -3.584, 11.158], [1.174, -3.582, 11.147], [7.288, -9.055, 11.124], [2.21, -0.84, 11.135], [11.406, -9.058, 11.113], [6.291, -7.101, 11.484], [2.164, -7.092, 11.464], [7.33, -4.363, 11.478], [3.207, -4.361, 11.518], [10.384, -7.104, 11.436], [4.257, -1.622, 11.482], [11.426, -4.356, 11.453], [9.344, -9.848, 11.44], [6.395, -5.545, 13.064], [2.23, -5.593, 13.053], [7.418, -2.819, 12.919], [3.255, -2.788, 13.08], [10.446, -5.559, 12.912], [5.33, -8.309, 12.952], [0.194, -0.073, 12.905], [9.413, -8.305, 12.884], [8.427, -6.366, 13.378], [4.284, -6.365, 13.426], [9.44, -3.607, 13.399], [5.307, -3.571, 13.419], [1.138, -3.588, 13.415], [7.371, -9.095, 13.373], [2.22, -0.804, 13.387], [11.415, -9.063, 13.38], [10.694, -14.146, 15.824], [11.609, -10.431, 15.841], [13.509, -14.884, 15.993], [14.464, -11.088, 15.914], [16.401, -15.59, 15.864], [17.262, -11.786, 15.758], [19.098, -16.234, 15.5], [8.863, -9.766, 15.783], [7.856, -7.531, 15.853], [9.748, -11.995, 15.952], [10.711, -8.171, 15.867], [12.664, -12.654, 15.787], [13.51, -8.849, 15.515], [15.393, -13.435, 15.519], [16.281, -9.579, 15.988], [18.209, -13.978, 15.92], [9.272, -7.859, 17.961], [11.178, -12.305, 17.98], [12.092, -8.551, 17.979], [13.997, -12.985, 17.978], [14.898, -9.218, 17.99], [16.796, -13.664, 17.945], [17.737, -9.907, 17.957], [8.342, -11.633, 17.964], [9.286, -13.856, 17.968], [10.223, -10.078, 17.978], [12.104, -14.517, 17.989], [13.039, -10.747, 17.943], [14.947, -15.218, 17.945], [15.858, -11.478, 17.968], [17.767, -15.893, 17.985], [18.68, -12.127, 17.973], [10.705, -14.186, 20.1], [11.628, -10.422, 20.1], [13.525, -14.87, 20.1], [14.448, -11.107, 20.1], [16.345, -15.555, 20.1], [17.268, -11.791, 20.1], [19.165, -16.239, 20.1], [8.808, -9.738, 20.1], [7.859, -7.514, 20.101], [9.756, -11.962, 20.101], [10.679, -8.198, 20.101], [12.576, -12.646, 20.101], [13.499, -8.883, 20.101], [15.396, -13.331, 20.101], [16.319, -9.567, 20.101], [18.216, -14.015, 20.101], [9.269, -7.856, 22.183], [11.166, -12.304, 22.183], [12.089, -8.54, 22.183], [13.986, -12.988, 22.183], [14.909, -9.225, 22.183], [16.806, -13.673, 22.183], [17.729, -9.909, 22.183], [8.346, -11.62, 22.183], [9.295, -13.844, 22.183], [10.218, -10.08, 22.183], [12.115, -14.528, 22.183], [13.038, -10.764, 22.183], [14.935, -15.212, 22.183], [15.858, -11.449, 22.183], [17.755, -15.897, 22.183], [18.678, -12.133, 22.183]]}, "run_times": ["search of a film's placings with PET-MAD (144 atoms): 126 s on 16 vCPUs (AMD EPYC).", "r²SCAN+rVV10 relaxation of a slab in our DFT code (144 atoms): 3,225 s on 60 vCPUs (AMD EPYC).", "r²SCAN+rVV10 relaxation of a slab in our DFT code, 5 runs (64 to 80 atoms): 42 to 900 s each on 16 vCPUs (AMD EPYC, Intel Xeon)."]}